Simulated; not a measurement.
{"formula": "Sc2Pd5Sn", "space_group": "Pbam", "property": "plasma frequency and Fermi velocity", "method": {"name": "r²SCAN", "program": "The DFT code and BoltzTraP2 26.3.1", "known_error": "In our tests on 28 metals, its plasma frequencies missed the measured ones by 13% in the median and were mostly too high, most of all in the magnets Fe and FeSn, at 1.7 and 2.6 times the measured."}, "notes": ["BoltzTraP2 interpolated the bands from 936 irreducible k-points. The sums over the Fermi surface are at 300 K, without spin–orbit coupling. The plasma frequency is Drude's, unscreened. All electrons are taken to have one mean free path λ, which isn't calculated. Correlations that make electrons heavier are left out."], "values": {"plasma_frequency_eV": 2.98, "rms_fermi_velocity_1e5_m_per_s": 3.06, "resistivity_times_mean_free_path_1e-16_ohm_m2": 18.2, "lowest_plasma_frequency_eV": 2.61, "highest_plasma_frequency_eV": 3.41, "resistivity_times_mean_free_path_along_best_axis_1e-16_ohm_m2": 14.4, "resistivity_times_mean_free_path_along_worst_axis_1e-16_ohm_m2": 23.2}, "structure": {"cell": {"a": 5.678, "b": 11.184, "c": 4.204}, "sites": [["Sc", "4g", 0.1835, 0.1414, 0], ["Pd", "2b", 0, 0, 0.5], ["Pd", "4g", 0.1995, 0.3851, 0], ["Pd", "4h", 0.0664, 0.7503, 0.5], ["Sn", "2d", 0, 0.5, 0.5]], "relaxed_in": "r²SCAN", "starting_structure": "a calculated one from the Alexandria database"}, "ground_state": {"method": "r²SCAN", "program": "dft", "energy_above_hull_meV_per_atom": 47, "magnetic_order": "none"}, "notes_on_the_results": {"notes": ["The plasma frequency is 3.41 eV along c, 2.85 along b and 2.61 along a, with a root mean square of 2.98. On their own k-mesh, these sums have 0.60 states per eV and atom at the Fermi level.", "The resistivity times λ is 14.4 × 10⁻¹⁶ Ω m² along c, 19.1 along b and 23.2 along a, with a harmonic mean of 18.2."]}, "run_times": {"this_property": ["r²SCAN single point with band energies, 8 runs (16 atoms, 180 k-points): from 11 s (bands at 64 k-points) to 79 s (bands at 468 k-points) on 16 vCPUs, summing to 4.5 min.", "BoltzTraP2, band interpolation and Boltzmann transport, 4 runs (16 atoms, 7 bands): from 3 s (64 irreducible k-points) to 6 s (936 irreducible k-points) on 4 vCPUs (Intel Xeon), summing to 15 s.", "Together these used 74 vCPU-minutes."]}}